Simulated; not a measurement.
{"formula": "La6O8Se", "space_group": "R-3", "property": "lattice thermal conductivity", "of": {"temperature_K": 300}, "method": {"name": "the phonons' Boltzmann equation with three-phonon, four-phonon and isotope scattering, and wave-like tunnelling between branches, on forces from r²SCAN", "program": "The DFT code, phono3py 4.13 and FourPhonon 1.3, with our own scripts for the force constants", "known_error": "In our tests near 300 K, some in PBEsol, crystals that were too anharmonic for this method or had imaginary modes came out at 0.3 to 4 times the measured value."}, "notes": ["The crystal is taken as perfectly ordered, and any mixing of its elements on one kind of site, as in a solid solution, would usually lower the conductivity, and greatly if their masses differ widely.", "An element's sites are numbered in the order in which the structure lists them.", "Wavevectors q are in the reciprocal axes of the conventional cell.", "The remaining notes are on the crystal's structure and ground state.", "The gap in r²SCAN is typically 20 to 30% too narrow, by our tests."], "caution": "Some of these results are doubtful; see the notes after them.", "structure": {"cell": {"a": 6.942, "c": 19.71}, "sites": [["La", "18f", 0.0095, 0.3195, 0.2445], ["O", "6c", 0, 0, 0.3167], ["O", "18f", 0.0057, 0.3471, 0.7885], ["Se", "3a", 0, 0, 0]], "relaxed_in": "r²SCAN", "starting_structure": "a calculated one from the Alexandria database"}, "values": {"conductivity_W_per_m_K": null}, "ground_state": {"method": "r²SCAN", "program": "dft", "energy_above_hull_meV_per_atom": 78, "magnetic_order": "none"}, "notes_on_the_results": {"notes": ["The conductivity isn't settled, since at 300 K the calculated widths of its phonons are on average 9.0% of their frequencies, and we trust this perturbation theory only up to 8%. The fitted force constants give no imaginary phonon.", "The solution itself came to 1.24 W/(m K), as a mean over directions. That and the figures below may be far off, and count as no values. In our tests, crystals that were too anharmonic mostly came out at 0.4 to 0.9 times their measured conductivities, but CuI at 4 times. The force constants were fitted to the forces in 92 randomly displaced supercells, with Born charges found by perturbation theory with r²SCAN.", "By direction, the solution came to 1.45 W/(m K) in the plane of a and b, and 0.82 along c.", "The heat capacity is 1.99 MJ/(m³ K). In displacements as large as classical thermal motion's, the cubic forces are 15% of the harmonic ones. The strongest bonds set that figure, which says little of a loosely held atom. Over all the modes, most of which carry little heat, the phonons' widths are on average 9.0% of their frequencies. Four-phonon collisions make 16% of the scattering of those that carry the heat.", "Half of the heat is carried by phonons below 37 cm⁻¹, and nine tenths below 255, in a spectrum that reaches 522. Half is carried by free paths of over 11 nm, in modes that hold 0.38% of the heat capacity. Half is carried by phonons that are faster than 2.4 km/s, and half by those that live longer than 3.8 ps. These medians follow whichever modes still carry the heat, so more scattering can raise them.", "By frequency, in steps of 50 cm⁻¹ from zero, the shares of the heat are 65, 10, 7, 5, 3, 2, 3 and 2%, with 4% above 400. By branch, counted from the lowest at each wavevector, the first 6 carry 14, 45, 11, 1, 1 and 1%, and the other 39 together 26%.", "These are the 8 modes with the largest shares of the heat on this mesh of 441 wavevectors, each with its number of equivalent wavevectors, its frequency, speed and lifetime, and their joint share: branch 2 at q = (1/7, 0, 0), ×6, 24 cm⁻¹, 2.9 km/s, 30 ps, 13.7%; branch 2 at q = (0, 1/7, 1/3), ×6, 26 cm⁻¹, 2.9 km/s, 21 ps, 7.6%; branch 2 at q = (1/7, 0, 1/3), ×6, 24 cm⁻¹, 2.7 km/s, 19 ps, 6.0%; branch 1 at q = (1/7, 0, 0), ×6, 19 cm⁻¹, 2.3 km/s, 18 ps, 5.0%; branch 3 at q = (1/7, 0, 0), ×6, 36 cm⁻¹, 4.1 km/s, 3.5 ps, 3.3%; branch 1 at q = (0, 0, 1/3), ×2, 15 cm⁻¹, 2.5 km/s, 40 ps, 3.0%; branch 2 at q = (0, 0, 1/3), ×2, 15 cm⁻¹, 2.5 km/s, 40 ps, 3.0%; branch 2 at q = (1/7, 1/7, 0), ×6, 37 cm⁻¹, 2.5 km/s, 12 ps, 2.9%. The modes nearest Γ also stand for the longer waves that the mesh misses, so their shares, and those of the lowest frequencies, depend on the mesh. The four-phonon rates are sampled at random, so the lifetime and share of a mode that is scattered mostly that way can be far off.", "It would be 14% higher without four-phonon scattering, the same with one isotope of each element, and the same by relaxation times. Tunnelling between modes gives 39% of it, or 0.48 W/(m K), which is left out of the shares of the heat above. Our own correction for the longest sound waves, which phono3py's mesh samples poorly, gives 11% of the conductivity. In grains of 100 nm, whose walls scatter every phonon, it is 1.07 W/(m K), or 86% as much. That includes 0.48 W/(m K) of tunnelling, which was calculated again with the walls' scattering added to the modes' widths. Of the heat in those grains, tunnelling aside, half is carried below 45 cm⁻¹ and nine tenths below 317, and the lowest three branches carry 63%. With tunnelling, the conductivity within such a grain is 1.24 W/(m K) along a, 1.24 along b and 0.73 along c. Tunnelling isn't calculated again for the mean values without four-phonon scattering and with one isotope of each element, but is held at 0.48 W/(m K).", "By the fitted force constants, the lowest optical mode at Γ is 85 cm⁻¹, with 71% of its kinetic energy on La and 27% on O (18% on O1); and the lowest mode of the waves that double the cell, at q = (0, 0, 3/2), is 25 cm⁻¹, with 74% of its kinetic energy on La and 26% on O (20% on O1). Under 40 cm⁻¹ the fit can be off by tens of cm⁻¹, and can hide a weak instability. A mode can be low because its atoms are heavy, so these shares needn't show which atom is held most loosely.", "At 300 K its phonons are strongly damped. Heat then also shifts their frequencies, which is left out, and can change the value by a third or more.", "A separate calculation of its harmonic spectrum, by frozen waves, found no imaginary mode at its own wavevectors."]}, "run_times": {"this_property": ["Drawing of randomly displaced supercells: 2 s on 4 vCPUs (AMD EPYC).", "r²SCAN single point, 52 runs: from 11 s (60 atoms, 2 k-points) to 42 s (75 atoms, 2 k-points) on 4 vCPUs, summing to 19 min.", "r²SCAN single point, 44 runs: from 6 s (60 atoms, 4 k-points) to 34 s (75 atoms, 4 k-points) on 16 vCPUs, summing to 9.2 min.", "r²SCAN DFPT permittivity and Born charges with their ground state (15 atoms, 50 k-points, further k-points of its own for the field's response): 8 s on 16 vCPUs (AMD EPYC).", "phono3py and FourPhonon, phonon Boltzmann transport with three-phonon scattering and randomly sampled four-phonon processes, after a fit of force constants to given forces (15 atoms, 441 three-phonon q-points): 6.5 min on 16 vCPUs (Intel Xeon).", "Together these used 5.5 vCPU-hours."]}}